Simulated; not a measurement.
{"material": "amorphous Nb₀.₇Si₀.₃O₂.₃₅ on SiGe", "family": "amorphous insulators on silicon, germanium and other cubic channels", "design": {"channel": "SiGe", "host": "Nb", "guest": "Si", "share": 0.3, "nitrogen": 0}, "what": "one cell of amorphous Nb₀.₇Si₀.₃O₂.₃₅", "formula": "Nb22O73Si9", "method": "Quenched from the melt with the learned potential PET-MAD, which also gave the vibrations, and relaxed with its cell in r²SCAN (our DFT code). The gap with vibrations is from one snapshot, so its difference from the gap at rest is noisy. A gap is at Γ. It passes over one filled level for every 20 anions, and up to as many empty ones that are spread over fewer than ten atoms. The number of empty levels that are passed over is 4 in r²SCAN, 4 in HSE06, and in dielectric-dependent PBE0 4 at rest and 3 in the snapshot. So those four gaps may not all end on the same level. With 3 empty levels passed over in each, and the same filled ones, the gaps would be 3.65, 4.71, 6.15 and 5.82 eV. Our DFT code is version 0.2.0, and VASP is version 6.6.1, in our patched build r10. PET-MAD gives forces in two ways, as the gradient of its energy and by a quicker direct prediction, which needn't agree with it. This cell was quenched with the gradient, and the glasses in the method's own check against measurements with the direct forces. The optical permittivity is from r²SCAN in VASP.", "check_against_measurements": {"summary": "This method failed its check, against internal photoemission from one group on 12 channels and photoemission from seven groups on silicon. Between channels, a change in the insulator's conduction edge over the channel's valence edge was 0.68 eV off (root mean square), where 0.5 was allowed and predicting no change gives 0.70. A change of insulator was 0.69 eV off for electrons, against 0.64, and 0.87 for holes, against 0.92. Without silica, both were about twice as far off as predicting no change. Against internal photoemission, the conduction edges of insulators other than silica lay 0.5 eV too low on silicon, on average, and 0.5 eV too high on germanium. Barriers for holes were 0.7 eV too high on average, and Al₂O₃'s and HfO₂'s on silicon 0.9 to 2.3 eV too high. Nine of the alloy channels weren't compared, SiGe among them. The channel's gap, which the barrier for electrons subtracts, is unchecked, as are the density, the permittivity and the bonds.", "properties": {}}, "caveats": ["By our own rule, a cell is partly crystallised if its cations' strongest Bragg peak is over half a perfect crystal's. Glassy ones have 0.15 to 0.4 of it, and some lie between.", "The hybrid's gaps of these glasses can miss those of real films by about 2 eV either way. Silica's is 9.9 eV against a measured 8.9 (Afanas'ev and Stesmans, 2000)."], "quench_ps": 13.8, "partly_crystallised": false, "density_g_cm3": 3.211, "optical_permittivity_zz": 3.1, "gap_ev": {"r2scan": 3.806, "hse06": 4.859, "dielectric_dependent_pbe0": 6.3, "dielectric_dependent_pbe0_with_vibrations": 5.821}, "cations": {"Nb": {"anions_around": 5.182, "median_bond_angstrom": 1.929}, "Si": {"anions_around": 4.0, "median_bond_angstrom": 1.621}}, "largest_force_left_ev_angstrom": 0.044, "structure_from_learned_potential": {"lattice_angstrom": [[12.428, 0.0, 0.0], [0.0, 12.428, 0.0], [0.0, 0.0, 12.428]], "sites_fractional": [["O", 0.2389, 0.9959, 0.1625], ["Nb", 0.5136, 0.4015, 0.3645], ["Nb", 0.4093, 0.7943, 0.4111], ["Nb", 0.8215, 0.6384, 0.3159], ["O", 0.1993, 0.2887, 0.0617], ["O", 0.0548, 0.3865, 0.1993], ["O", 0.1621, 0.5501, 0.2787], ["Nb", 0.9982, 0.9496, 0.6236], ["Nb", 0.0107, 0.3311, 0.7495], ["O", 0.4639, 0.5528, 0.667], ["O", 0.5793, 0.5714, 0.0885], ["O", 0.3812, 0.3525, 0.6887], ["Nb", 0.2891, 0.199, 0.3787], ["Si", 0.0523, 0.4831, 0.2853], ["O", 0.4723, 0.717, 0.5246], ["O", 0.8262, 0.7441, 0.2072], ["O", 0.277, 0.2301, 0.5276], ["O", 0.635, 0.3639, 0.0318], ["Nb", 0.4464, 0.5212, 0.1295], ["O", 0.3867, 0.4105, 0.055], ["Si", 0.5724, 0.297, 0.9431], ["Nb", 0.4877, 0.0288, 0.6823], ["O", 0.0656, 0.6166, 0.0365], ["O", 0.8194, 0.9519, 0.091], ["O", 0.6544, 0.2015, 0.9107], ["O", 0.9129, 0.0178, 0.5417], ["O", 0.1409, 0.2893, 0.6818], ["O", 0.1374, 0.8848, 0.3466], ["O", 0.4789, 0.9063, 0.7545], ["Nb", 0.5711, 0.8319, 0.8923], ["O", 0.3889, 0.3241, 0.3774], ["O", 0.5417, 0.3888, 0.8469], ["Si", 0.5232, 0.602, 0.562], ["O", 0.6577, 0.1021, 0.3415], ["O", 0.4346, 0.789, 0.9498], ["O", 0.6204, 0.9833, 0.9047], ["O", 0.2682, 0.2172, 0.8413], ["Nb", 0.8067, 0.8075, 0.0668], ["O", 0.951, 0.5649, 0.2771], ["O", 0.0354, 0.4342, 0.8362], ["O", 0.543, 0.4167, 0.2203], ["O", 0.804, 0.5339, 0.0688], ["Si", 0.919, 0.0897, 0.8459], ["O", 0.9452, 0.0732, 0.9707], ["O", 0.303, 0.4215, 0.8654], ["O", 0.2769, 0.7024, 0.4143], ["Nb", 0.6993, 0.4684, 0.1306], ["O", 0.3574, 0.1022, 0.6868], ["O", 0.2139, 0.7565, 0.193], ["Nb", 0.2754, 0.6516, 0.274], ["O", 0.6473, 0.6261, 0.5852], ["O", 0.0194, 0.5952, 0.6053], ["Si", 0.1196, 0.2777, 0.1673], ["O", 0.9562, 0.8001, 0.621], ["O", 0.354, 0.6361, 0.0782], ["O", 0.0974, 0.8508, 0.0424], ["O", 0.7641, 0.358, 0.2232], ["O", 0.4543, 0.2406, 0.9652], ["O", 0.4146, 0.5963, 0.8804], ["Nb", 0.3108, 0.3028, 0.9598], ["O", 0.9902, 0.0145, 0.7647], ["O", 0.0342, 0.1852, 0.1424], ["O", 0.8529, 0.2634, 0.4124], ["O", 0.0467, 0.4371, 0.4111], ["O", 0.1362, 0.9492, 0.5557], ["Nb", 0.7562, 0.2402, 0.3167], ["Si", 0.1956, 0.9513, 0.4384], ["Nb", 0.2865, 0.2424, 0.6826], ["Si", 0.67, 0.0882, 0.8495], ["O", 0.5289, 0.0329, 0.5361], ["O", 0.7996, 0.7324, 0.4362], ["Nb", 0.1426, 0.8992, 0.1844], ["O", 0.4131, 0.1154, 0.3367], ["O", 0.2329, 0.7142, 0.9171], ["Nb", 0.7583, 0.7298, 0.5872], ["O", 0.514, 0.5168, 0.4647], ["Nb", 0.9563, 0.4819, 0.5243], ["O", 0.7937, 0.0692, 0.8183], ["O", 0.9239, 0.3801, 0.6308], ["O", 0.037, 0.7013, 0.7979], ["Nb", 0.0762, 0.7257, 0.9541], ["O", 0.2042, 0.0766, 0.4021], ["O", 0.7054, 0.5629, 0.2752], ["Nb", 0.9255, 0.0732, 0.1255], ["O", 0.5285, 0.8953, 0.362], ["O", 0.8431, 0.6572, 0.6973], ["O", 0.9441, 0.2153, 0.8201], ["O", 0.8393, 0.5308, 0.461], ["O", 0.3827, 0.5324, 0.2688], ["O", 0.8242, 0.1437, 0.2089], ["Si", 0.3516, 0.6886, 0.9561], ["O", 0.6223, 0.3078, 0.3952], ["O", 0.9091, 0.7703, 0.9714], ["O", 0.4183, 0.7401, 0.2769], ["Nb", 0.5348, 0.0401, 0.3868], ["Si", 0.9703, 0.6861, 0.6911], ["Nb", 0.4309, 0.4747, 0.7935], ["O", 0.6678, 0.7928, 0.0104], ["O", 0.7098, 0.8565, 0.6153], ["O", 0.3221, 0.9134, 0.4564], ["O", 0.2007, 0.255, 0.27], ["O", 0.5984, 0.1096, 0.7394], ["O", 0.6212, 0.7453, 0.7975], ["O", 0.0033, 0.977, 0.2031]]}, "structure_after_r2scan": {"lattice_angstrom": [[12.171, 0.218, 0.112], [0.218, 12.781, 0.018], [0.112, 0.018, 11.523]], "sites_fractional": [["O", 0.2066, 0.9551, 0.102], ["Nb", 0.4999, 0.407, 0.3844], ["Nb", 0.4073, 0.801, 0.4248], ["Nb", 0.8375, 0.6275, 0.2706], ["O", 0.2247, 0.2493, 0.0627], ["O", 0.0864, 0.3867, 0.1683], ["O", 0.1952, 0.5337, 0.2747], ["Nb", 0.9677, 0.9025, 0.6108], ["Nb", 0.9779, 0.2933, 0.7553], ["O", 0.5159, 0.5721, 0.7007], ["O", 0.5784, 0.5655, 0.087], ["O", 0.3699, 0.4171, 0.6579], ["Nb", 0.2657, 0.215, 0.4294], ["Si", 0.0785, 0.4797, 0.2632], ["O", 0.4882, 0.7148, 0.5292], ["O", 0.8222, 0.7411, 0.1663], ["O", 0.1994, 0.3078, 0.5473], ["O", 0.6631, 0.3794, 0.0234], ["Nb", 0.4497, 0.5175, 0.1406], ["O", 0.3757, 0.415, 0.0557], ["Si", 0.594, 0.3014, 0.9505], ["Nb", 0.4362, 0.0904, 0.7213], ["O", 0.053, 0.5973, 0.9928], ["O", 0.8331, 0.9628, 0.0512], ["O", 0.6815, 0.2078, 0.9191], ["O", 0.9116, 0.9887, 0.5147], ["O", 0.1354, 0.289, 0.7695], ["O", 0.1476, 0.9205, 0.3448], ["O", 0.4159, 0.9761, 0.8036], ["Nb", 0.5489, 0.8682, 0.8979], ["O", 0.376, 0.3319, 0.4083], ["O", 0.5324, 0.3779, 0.8494], ["Si", 0.5574, 0.6117, 0.5722], ["O", 0.6403, 0.104, 0.3677], ["O", 0.4349, 0.7774, 0.9544], ["O", 0.5931, 0.0113, 0.9374], ["O", 0.3492, 0.2032, 0.8218], ["Nb", 0.8234, 0.8206, 0.0272], ["O", 0.9853, 0.5717, 0.249], ["O", 0.916, 0.3447, 0.8769], ["O", 0.5419, 0.4066, 0.2226], ["O", 0.8253, 0.5356, 0.1136], ["Si", 0.9015, 0.0634, 0.8174], ["O", 0.9419, 0.1026, 0.9423], ["O", 0.2992, 0.3914, 0.8522], ["O", 0.2758, 0.7103, 0.4332], ["Nb", 0.7068, 0.4638, 0.1513], ["O", 0.3421, 0.1822, 0.6103], ["O", 0.1734, 0.7461, 0.2149], ["Nb", 0.2746, 0.6606, 0.2814], ["O", 0.6842, 0.6408, 0.5792], ["O", 0.1021, 0.5595, 0.5816], ["Si", 0.1281, 0.2648, 0.1662], ["O", 0.0025, 0.7486, 0.5508], ["O", 0.3461, 0.6374, 0.1012], ["O", 0.0194, 0.8201, 0.0652], ["O", 0.7633, 0.3541, 0.2438], ["O", 0.4864, 0.2435, 0.0072], ["O", 0.3749, 0.589, 0.8864], ["Nb", 0.341, 0.2929, 0.9698], ["O", 0.9624, 0.9585, 0.7674], ["O", 0.029, 0.1908, 0.1396], ["O", 0.8398, 0.2255, 0.4317], ["O", 0.0516, 0.4242, 0.3897], ["O", 0.1224, 0.9243, 0.5775], ["Nb", 0.739, 0.2263, 0.332], ["Si", 0.1913, 0.9619, 0.4655], ["Nb", 0.2736, 0.3005, 0.6939], ["Si", 0.6572, 0.0955, 0.8615], ["O", 0.5021, 0.0369, 0.5777], ["O", 0.8212, 0.7362, 0.3926], ["Nb", 0.1106, 0.8914, 0.1827], ["O", 0.3941, 0.127, 0.3734], ["O", 0.2212, 0.7401, 0.9458], ["Nb", 0.8224, 0.6993, 0.5501], ["O", 0.5373, 0.5128, 0.4905], ["Nb", 0.9826, 0.4809, 0.5226], ["O", 0.7706, 0.0458, 0.8114], ["O", 0.9377, 0.3758, 0.6219], ["O", 0.0806, 0.703, 0.7634], ["Nb", 0.0614, 0.72, 0.9369], ["O", 0.1938, 0.0907, 0.4652], ["O", 0.7037, 0.5632, 0.2894], ["Nb", 0.9162, 0.0874, 0.1098], ["O", 0.518, 0.9038, 0.375], ["O", 0.915, 0.6014, 0.6531], ["O", 0.9298, 0.1585, 0.7276], ["O", 0.8724, 0.5515, 0.4449], ["O", 0.4086, 0.5436, 0.2974], ["O", 0.7997, 0.1484, 0.1927], ["Si", 0.3409, 0.6925, 0.9698], ["O", 0.6101, 0.31, 0.4125], ["O", 0.8987, 0.7586, 0.9045], ["O", 0.4056, 0.7575, 0.2745], ["Nb", 0.5143, 0.0435, 0.418], ["Si", 0.0363, 0.6587, 0.6466], ["Nb", 0.4321, 0.481, 0.7897], ["O", 0.6753, 0.8142, 0.9836], ["O", 0.8206, 0.821, 0.6284], ["O", 0.3199, 0.919, 0.4803], ["O", 0.192, 0.2416, 0.2892], ["O", 0.5732, 0.1371, 0.7591], ["O", 0.5888, 0.8322, 0.7613], ["O", 0.9859, 0.9925, 0.204]]}, "run_times": ["r²SCAN and HSE06 on the channel's crystal in our DFT code (8 atoms): 40 s on 16 vCPUs (AMD EPYC).", "melt and quench of the insulator on the channel with PET-MAD, 10 runs (228 atoms): 919 to 1,543 s each on 16 vCPUs (AMD EPYC).", "r²SCAN relaxation of the stack in our DFT code, 10 runs (228 atoms): 334 to 1,679 s each on 16 vCPUs (AMD EPYC, Intel Xeon).", "melt, quench and vibrations of the glass with PET-MAD, on its energy's gradient, 6 runs (104 atoms): 2,928 to 3,468 s each on 4 vCPUs (AMD EPYC, Intel Xeon).", "r²SCAN relaxation of the glass in our DFT code, 6 runs (104 atoms): 152 to 930 s each on 16 vCPUs (AMD EPYC, Intel Xeon).", "levels of the glass in our DFT code, once with HSE06 and twice with dielectric-dependent PBE0, 6 runs (104 atoms): 268 to 694 s each on 16 vCPUs (AMD EPYC, Intel Xeon)."]}